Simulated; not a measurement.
{"series": "Ions by the loss of X from MoCl2X (X doubly bound), in the gas", "what_changes": "the ligand X", "about": "These values are gathered from the members' own records, and the series may have further members that aren't given here. A pair of members is compared in the methods that have both. The methods disagree on it if two put it in opposite orders, each by more than any stated margin, and it's otherwise too close to tell if one is within that margin. Signs are counted likewise. A percentage is null where the mean size is within the margin. Agreement between methods doesn't show that they're right.", "quantities": [{"quantity": "the threshold at 0 K of dissociative attachment, with the electron on what is lost, in eV", "methods_and_checks": ["A threshold is the least energy that an electron has to bring for the parts at rest, with no barrier or resonance calculated, and a negative one means that the step gives out energy. Single points in PySCF, in a triple-zeta basis with diffuse functions (quadruple zeta for CCSD(T)), on ωB97X-D3(BJ) structures, with a shared spin–orbit shift and, unless the value is vertical, zero-point energy. A member may never have been made. Each ion has the lowest form that any start reached. Other isomers weren't searched for, and may lie lower. Thresholds of attachment aren't checked against measurements."], "members": [{"member": "e⁻ + MoOCl2 → MoCl2 + O⁻ (X = O)", "note": "ωB97M-V is 0.35 eV from CCSD(T) for this value, so the main value is unsure.", "ωB97M-V": 5.05, "PBE0-D3(BJ)": 5.07, "r²SCAN-D4": 5.29, "B2GP-PLYP-D3(BJ)": 5.52, "CCSD(T)": 5.4}, {"member": "e⁻ + MoSCl2 → MoCl2 + S⁻ (X = S)", "note": "ωB97M-V is 0.37 eV from CCSD(T) for this value, so the main value is unsure. CCSD(T) is unsure, since its triples move it by 0.65 eV for this value. Its own record has more doubts.", "ωB97M-V": 2.28, "PBE0-D3(BJ)": 2.45, "r²SCAN-D4": 2.65, "B2GP-PLYP-D3(BJ)": 2.76, "CCSD(T)": 2.65}, {"member": "e⁻ + Mo(NtBu)Cl2 → MoCl2 + NtBu⁻ (X = NtBu, tert-butylimido)", "ωB97M-V": 4.51, "PBE0-D3(BJ)": 4.58, "r²SCAN-D4": 4.57, "B2GP-PLYP-D3(BJ)": 5.05}], "agreement": {"margin": 0.05, "all methods": {"on_each_member's_sign": {"agree": 3, "disagree": 0}, "on_each_pair's_order": {"agree": 3, "disagree": 0}}, "PBE0-D3(BJ) against ωB97M-V": {"on_each_member's_sign": {"agree": 3, "disagree": 0}, "on_each_pair's_order": {"agree": 3, "disagree": 0}, "mean_difference": 0.0867, "mean_absolute_difference_as_percent_of_the_mean_size": 2.2, "mean_absolute_difference_in_changes_between_members_as_percent_of_their_mean_size": 5.4}, "r²SCAN-D4 against ωB97M-V": {"on_each_member's_sign": {"agree": 3, "disagree": 0}, "on_each_pair's_order": {"agree": 3, "disagree": 0}, "mean_difference": 0.223, "mean_absolute_difference_as_percent_of_the_mean_size": 5.7, "mean_absolute_difference_in_changes_between_members_as_percent_of_their_mean_size": 11.2}, "B2GP-PLYP-D3(BJ) against ωB97M-V": {"on_each_member's_sign": {"agree": 3, "disagree": 0}, "on_each_pair's_order": {"agree": 3, "disagree": 0}, "mean_difference": 0.497, "mean_absolute_difference_as_percent_of_the_mean_size": 12.6, "mean_absolute_difference_in_changes_between_members_as_percent_of_their_mean_size": 2.5}, "CCSD(T) against ωB97M-V": {"on_each_member's_sign": {"agree": 2, "disagree": 0}, "on_each_pair's_order": {"agree": 1, "disagree": 0}, "mean_difference": 0.36, "mean_absolute_difference_as_percent_of_the_mean_size": 9.8, "mean_absolute_difference_in_changes_between_members_as_percent_of_their_mean_size": 0.7}}}, {"quantity": "the threshold at 0 K of dissociative ionisation, in eV", "methods_and_checks": ["A threshold is the least energy that an electron has to bring for the parts at rest, with no barrier or resonance calculated, and a negative one means that the step gives out energy. Single points in PySCF, in a triple-zeta basis with diffuse functions (quadruple zeta for CCSD(T)), on ωB97X-D3(BJ) structures, with a shared spin–orbit shift and, unless the value is vertical, zero-point energy. A member may never have been made. Each ion has the lowest form that any start reached. Other isomers weren't searched for, and may lie lower. The check that follows covers only the members that are marked as within it. On 16 measured thresholds of dissociative ionisation (of halomethanes, three hydrides and three carbonyls), ωB97M-V is off by a mean of 0.25 eV (2.1%), which passes the limit of 3% that was set beforehand, as do its trends."], "members": [{"member": "e⁻ + MoOCl2 → MoCl2⁺ + O + 2 e⁻ (X = O)", "ωB97M-V": 15.21, "PBE0-D3(BJ)": 15.07, "r²SCAN-D4": 15.3, "B2GP-PLYP-D3(BJ)": 15.45, "CCSD(T)": 15.41}, {"member": "e⁻ + MoSCl2 → MoCl2⁺ + S + 2 e⁻ (X = S)", "note": "In the reference determinant of B2GP-PLYP-D3(BJ), MoSCl2 is a mixture of spins (⟨S²⟩ is 2.22, against 2.00 for a pure triplet), which makes B2GP-PLYP-D3(BJ) less sure.", "ωB97M-V": 13.1, "PBE0-D3(BJ)": 13.15, "r²SCAN-D4": 13.31, "B2GP-PLYP-D3(BJ)": 13.32, "CCSD(T)": 13.3}, {"member": "e⁻ + Mo(NtBu)Cl2 → MoCl2⁺ + NtBu + 2 e⁻ (X = NtBu, tert-butylimido)", "ωB97M-V": 13.48, "PBE0-D3(BJ)": 13.42, "r²SCAN-D4": 13.38, "B2GP-PLYP-D3(BJ)": 13.85}], "agreement": {"margin": 0.05, "all methods": {"on_each_member's_sign": {"agree": 3, "disagree": 0}, "on_each_pair's_order": {"agree": 3, "disagree": 0}}, "PBE0-D3(BJ) against ωB97M-V": {"on_each_member's_sign": {"agree": 3, "disagree": 0}, "on_each_pair's_order": {"agree": 3, "disagree": 0}, "mean_difference": -0.05, "mean_absolute_difference_as_percent_of_the_mean_size": 0.6, "mean_absolute_difference_in_changes_between_members_as_percent_of_their_mean_size": 9.0}, "r²SCAN-D4 against ωB97M-V": {"on_each_member's_sign": {"agree": 3, "disagree": 0}, "on_each_pair's_order": {"agree": 3, "disagree": 0}, "mean_difference": 0.0667, "mean_absolute_difference_as_percent_of_the_mean_size": 1.0, "mean_absolute_difference_in_changes_between_members_as_percent_of_their_mean_size": 14.7}, "B2GP-PLYP-D3(BJ) against ωB97M-V": {"on_each_member's_sign": {"agree": 3, "disagree": 0}, "on_each_pair's_order": {"agree": 3, "disagree": 0}, "mean_difference": 0.277, "mean_absolute_difference_as_percent_of_the_mean_size": 2.0, "mean_absolute_difference_in_changes_between_members_as_percent_of_their_mean_size": 7.1}, "CCSD(T) against ωB97M-V": {"on_each_member's_sign": {"agree": 2, "disagree": 0}, "on_each_pair's_order": {"agree": 1, "disagree": 0}, "mean_difference": 0.2, "mean_absolute_difference_as_percent_of_the_mean_size": 1.4, "mean_absolute_difference_in_changes_between_members_as_percent_of_their_mean_size": 0.0}}}, {"quantity": "the threshold at 0 K of dissociative attachment, with the electron on what remains, in eV", "methods_and_checks": ["A threshold is the least energy that an electron has to bring for the parts at rest, with no barrier or resonance calculated, and a negative one means that the step gives out energy. Single points in PySCF, in a triple-zeta basis with diffuse functions (quadruple zeta for CCSD(T)), on ωB97X-D3(BJ) structures, with a shared spin–orbit shift and, unless the value is vertical, zero-point energy. A member may never have been made. Each ion has the lowest form that any start reached. Other isomers weren't searched for, and may lie lower. Thresholds of attachment aren't checked against measurements."], "members": [{"member": "e⁻ + MoOCl2 → MoCl2⁻ + O (X = O)", "note": "CCSD(T) is unsure, since its triples move it by 0.82 eV for this value.", "ωB97M-V": 4.17, "PBE0-D3(BJ)": 4.06, "r²SCAN-D4": 4.44, "B2GP-PLYP-D3(BJ)": 4.53, "CCSD(T)": 4.35}, {"member": "e⁻ + MoSCl2 → MoCl2⁻ + S (X = S)", "note": "CCSD(T) is unsure, since its triples move it by 0.81 eV for this value. In the reference determinant of B2GP-PLYP-D3(BJ), MoSCl2 is a mixture of spins (⟨S²⟩ is 2.22, against 2.00 for a pure triplet), which makes B2GP-PLYP-D3(BJ) less sure.", "ωB97M-V": 2.06, "PBE0-D3(BJ)": 2.14, "r²SCAN-D4": 2.45, "B2GP-PLYP-D3(BJ)": 2.4, "CCSD(T)": 2.23}, {"member": "e⁻ + Mo(NtBu)Cl2 → MoCl2⁻ + NtBu (X = NtBu, tert-butylimido)", "ωB97M-V": 2.43, "PBE0-D3(BJ)": 2.4, "r²SCAN-D4": 2.52, "B2GP-PLYP-D3(BJ)": 2.93}], "agreement": {"margin": 0.05, "all methods": {"on_each_member's_sign": {"agree": 3, "disagree": 0}, "on_each_pair's_order": {"agree": 3, "disagree": 0}}, "PBE0-D3(BJ) against ωB97M-V": {"on_each_member's_sign": {"agree": 3, "disagree": 0}, "on_each_pair's_order": {"agree": 3, "disagree": 0}, "mean_difference": -0.02, "mean_absolute_difference_as_percent_of_the_mean_size": 2.5, "mean_absolute_difference_in_changes_between_members_as_percent_of_their_mean_size": 9.0}, "r²SCAN-D4 against ωB97M-V": {"on_each_member's_sign": {"agree": 3, "disagree": 0}, "on_each_pair's_order": {"agree": 3, "disagree": 0}, "mean_difference": 0.25, "mean_absolute_difference_as_percent_of_the_mean_size": 8.7, "mean_absolute_difference_in_changes_between_members_as_percent_of_their_mean_size": 14.2}, "B2GP-PLYP-D3(BJ) against ωB97M-V": {"on_each_member's_sign": {"agree": 3, "disagree": 0}, "on_each_pair's_order": {"agree": 3, "disagree": 0}, "mean_difference": 0.4, "mean_absolute_difference_as_percent_of_the_mean_size": 13.9, "mean_absolute_difference_in_changes_between_members_as_percent_of_their_mean_size": 7.6}, "CCSD(T) against ωB97M-V": {"on_each_member's_sign": {"agree": 2, "disagree": 0}, "on_each_pair's_order": {"agree": 1, "disagree": 0}, "mean_difference": 0.175, "mean_absolute_difference_as_percent_of_the_mean_size": 5.6, "mean_absolute_difference_in_changes_between_members_as_percent_of_their_mean_size": 0.5}}}]}